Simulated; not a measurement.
{"material": "amorphous La₆₃Nb₃₇ oxide", "nominal_atomic_percent": {"La": 21.95, "Nb": 12.89, "O": 65.16}, "how_its_cells_were_made": "The learned potential PET-MAD-S 1.6 cooled 6 melts of about 100 atoms (starting temperature 3900 to 4300 K) at 86 to 94 K/ps, with its pressure corrected to DFT's, to 45% of their starting temperature, and then to 300 K in a few ps. VASP, in r²SCAN+rVV10 without spin, then relaxed each glass's atoms and volume at 0 K. Springs kept the hot anions from pairing. So fast a quench leaves more disorder than a real glass has, and the composition may really crystallise or unmix.", "cell": "Number 5 of 6. One cell's values scatter about the glass's.", "atoms_in_the_cell": {"La": 23, "Nb": 13, "O": 67}, "structure": {"method": "A learned potential's quench, last relaxed in r²SCAN+rVV10 by our DFT code.", "cubic_cell_side_angstrom": 11.649, "positions_angstrom": {"La": [[6.11, 9.37, 0.71], [10.48, 8.44, 2.16], [9.24, 9.44, 9.97], [1.59, 4.25, 10.17], [4.03, 1.18, 10.17], [2.0, 9.2, 4.88], [9.21, 5.19, 0.37], [4.55, 9.78, 8.87], [10.41, 0.23, 6.35], [8.17, 11.11, 3.36], [10.81, 3.35, 3.83], [5.44, 7.6, 6.2], [5.65, 4.09, 4.48], [6.07, 0.81, 6.66], [2.36, 1.23, 6.45], [10.57, 1.35, 0.29], [7.62, 3.64, 8.58], [4.87, 4.28, 0.73], [1.99, 5.29, 5.3], [2.08, 7.58, 8.13], [10.21, 6.91, 6.65], [2.23, 9.93, 0.6], [2.11, 2.54, 1.67]], "Nb": [[4.12, 4.14, 7.53], [10.73, 3.49, 7.24], [11.48, 11.38, 3.3], [7.8, 7.39, 3.53], [1.19, 5.92, 2.01], [4.25, 7.32, 2.75], [7.95, 9.52, 6.52], [0.69, 10.95, 9.57], [4.74, 0.77, 3.04], [6.08, 6.64, 9.88], [7.93, 2.71, 2.53], [7.3, 1.18, 11.03], [0.01, 7.29, 10.68]], "O": [[1.56, 0.36, 10.83], [9.84, 7.69, 11.52], [7.68, 10.96, 11.01], [10.49, 11.49, 9.82], [0.08, 2.3, 5.99], [2.07, 6.96, 3.36], [4.14, 8.31, 4.31], [3.22, 0.31, 2.02], [10.42, 10.93, 1.72], [1.34, 4.28, 3.26], [5.89, 3.2, 6.79], [4.3, 0.5, 4.85], [4.41, 10.55, 11.09], [0.47, 2.92, 0.1], [6.85, 8.35, 10.22], [5.37, 4.8, 8.91], [7.6, 5.5, 10.14], [6.02, 7.68, 2.41], [9.64, 3.19, 1.74], [0.93, 7.47, 6.06], [9.62, 9.72, 7.41], [1.01, 9.87, 2.71], [1.04, 11.47, 4.92], [8.57, 2.55, 10.67], [4.41, 2.66, 2.68], [6.53, 1.37, 9.24], [2.19, 9.68, 9.44], [11.22, 7.67, 8.84], [9.31, 2.23, 7.34], [3.42, 8.96, 6.8], [11.01, 5.73, 2.19], [10.34, 10.17, 4.32], [5.17, 6.46, 11.43], [6.62, 1.63, 3.65], [2.33, 5.05, 0.84], [0.84, 7.58, 0.94], [9.99, 1.04, 4.04], [2.53, 5.22, 7.81], [0.14, 3.21, 8.67], [8.2, 9.06, 2.27], [3.32, 2.99, 11.27], [9.47, 7.48, 4.41], [4.15, 0.23, 7.84], [8.41, 3.55, 4.12], [8.44, 6.42, 2.12], [6.96, 4.03, 1.72], [4.43, 5.55, 6.03], [8.14, 1.1, 1.35], [9.48, 4.89, 7.76], [8.06, 11.41, 5.84], [5.74, 1.82, 0.14], [6.48, 10.09, 7.51], [3.74, 8.39, 1.32], [0.29, 1.42, 2.46], [4.85, 7.39, 8.58], [0.05, 9.45, 10.8], [1.78, 6.74, 10.24], [11.18, 5.48, 10.81], [11.29, 4.87, 5.84], [7.19, 9.04, 4.81], [6.73, 6.23, 4.59], [3.3, 3.3, 5.82], [5.85, 11.02, 2.41], [0.81, 11.52, 7.79], [4.37, 5.43, 2.85], [3.27, 2.75, 8.46], [7.83, 7.7, 7.11]]}}, "density": {"method": "The volume that VASP's r²SCAN+rVV10 gave after the learned potential's quench.", "known_error": "It was 4% from the measured density (root mean square) in 45 oxide glasses and dense films.", "g_per_cm3": 5.75}, "thermal_conductivity": {"method": "Calculated by the harmonic theory of Allen and Feldman, in r²SCAN+rVV10 without spin, by our plane-wave PAW DFT code. That relaxed the cell's atoms again at its volume, to 0.003 eV/Å, and found its force constants by perturbation theory, at 500 eV and Γ. They were interpolated to 4×4×4 wavevectors, with the long-ranged forces of the Born charges. A mode's diffusivity sums its couplings to the others by the heat flux, and we gave that sum's delta function a Gaussian's standard deviation of 0.89 meV, which is four spacings of the lower half of the modes. The modes have Bose–Einstein statistics, and the structure is frozen at every temperature. Anharmonicity, the long free paths of sound waves, any electrons' heat and a film's interfaces are left out.", "known_error": "It usually reads low, and it failed its check on films. For about 55 bulk oxide glasses at room temperature, it gave a median 0.8 of the measured value, and 0.65 to 1.1 for eight in ten. About a quarter of those were measured as diffusivities, which we multiplied by our own heat capacities. For 19 oxide and nitride films the median was 0.8 too, but that range was 0.5 to 1.6, and it predicted the changes between one laboratory's films no better than assuming none. In–Zn and In–Ga–Zn oxides read 0.45 to 0.75, and no oxide of Hf or Zr could be checked. Other temperatures are nearly unchecked, and the cold values can be much lower still, as Si₃N₄'s was at 100 K.", "at_300_k_w_per_m_k": 0.675, "along_x_y_and_z_at_300_k_w_per_m_k": [0.663, 0.681, 0.682], "by_temperature_w_per_m_k": {"100 K": 0.376, "150 K": 0.493, "200 K": 0.576, "250 K": 0.634, "300 K": 0.675, "400 K": 0.726, "500 K": 0.754, "600 K": 0.77}}, "dielectric_response": {"method": "Perturbation theory in r²SCAN+rVV10 by our DFT code, on a shifted 2×2×2 mesh, with the ions' part from the harmonic modes at Γ. One soft mode can dominate that part in a cell.", "known_error": "These weren't themselves checked against measurements. In 356 oxide cells both constants were a median 2% above those of a method in VASP, whose static constant erred by about 25% against measured oxides. That one was 1.6 to 1.8 times too high for five of nine films with much La or Zr, and only 0.4 to 0.6 of the four highest measured constants, those of Nb₂O₅, SrTa₂O₆, LaLuO₃ and a bismuth borate.", "electronic_dielectric_constant": 4.3, "static_dielectric_constant": 21.8, "mean_born_charges_e": {"La": 4.26, "Nb": 5.35, "O": -2.5}}, "run_times": ["r²SCAN+rVV10 relaxation, perturbation theory with a field and Allen–Feldman sums in our DFT code (103 atoms): 750 s on 16 vCPUs (AMD EPYC)."]}